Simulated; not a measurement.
{"formula": "La9In2Ga", "space_group": "P4/mmm", "property": "magnetic ground state among collinear orders", "method": {"name": "r²SCAN", "program": "dft", "known_error": "On metals with no moment on V to Ni or in an f shell in our tests, it told rightly whether a magnet has a net moment or is an antiferromagnet in 4 of 7, gave moments to 7 of 18 that have no magnetic order, and made weak magnets' moments several times too large. Its competing phases and elements may have used any of our builds. Put on one zero, their energies agreed within 0.13 meV per atom in nine of ten, but about one magnetic run in fifty ended in another state."}, "notes": ["The moments are spins alone, and a site's is that within a sphere whose radius is about 0.4 of its atom's shortest bond.", "A label such as La1 counts that element's sites, in the structure's order.", "The polarisation is averaged over about 0.1 eV."], "caution": "Some of these results are doubtful; see the notes after them.", "values": {"magnetic_order": "ferromagnetic", "kind_of_order_is_decided_in_this_method": false, "net_moment_μB_per_formula_unit": 2.05, "magnetisation_T": 0.063, "site_moments_μB": {"La1": 0.17, "La2": 0.15, "La3": 0.14, "La4": 0.14}, "spin_polarisation_at_fermi_level_percent": 13, "list_of_orders": [{"order": "parallel spins", "energy_meV_per_magnetic_atom": 0}, {"order": "no moments", "energy_meV_per_magnetic_atom": 4.0}]}, "structure": {"cell": {"a": 5.032, "c": 15.101}, "sites": [["La", "1a", 0, 0, 0], ["La", "2e", 0, 0.5, 0.5], ["La", "2g", 0, 0, 0.329], ["La", "4i", 0, 0.5, 0.1602], ["In", "2h", 0.5, 0.5, 0.3308], ["Ga", "1c", 0.5, 0.5, 0]], "relaxed_in": "r²SCAN", "starting_structure": "a calculated one from the Alexandria database"}, "ground_state": {"method": "r²SCAN", "program": "dft", "energy_above_hull_meV_per_atom": 30}, "notes_on_the_results": {"notes": ["By their coarse meshes of k-points, the list's energies can be several meV off.", "The magnetic order is undecided, since the lowest states are too close to rank with confidence. One of them has no moments, and the values are for another. DFT often gives a metal weak moments that the real one lacks, so this one's may not be real.", "This is the lowest state found from 71 collinear starts. The list's distances and energies, per La, are from rougher runs with fewer k-points, on the structure relaxed from parallel spins. With the full k-points, and relaxed only where that promised a gain, the best other state lies 1.7 meV per La higher."]}}